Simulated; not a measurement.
{"material": "amorphous La₄₁Si₄₀Zr₁₉ oxide", "family": "optical oxide films and glasses", "design": {"base": "La", "second": "Zr", "second_percent": 19, "third": "Si", "third_percent": 40, "fourth": null, "fourth_percent": 0}, "nominal_atomic_percent": {"La": 14.67, "O": 64.22, "Si": 14.31, "Zr": 6.8}, "method": "One cell of this glass, which learned potentials quenched from the melt and DFT then relaxed. One cell's values scatter about the glass's. Springs kept the hot anions from pairing. So fast a quench leaves more disorder than a real glass has, and the composition may really crystallise or unmix. VASP then calculated the cells in r²SCAN+rVV10 at one k-point, without spin. A cell counts as relaxed if no force is over 0.15 eV/Å. A learned potential proposes how the ions follow a strain or a field, and directions in which it slides are pinned. That can leave one cell's modulus a fifth too high. The moduli are Voigt's averages, an upper bound. Neighbours are counted within 1.32 times the cation's usual distance to its three nearest anions, and their means are over the cations. The mean bond length averages each kind of bond's median. The formation energy is from the elements' crystals and molecules, whose runs had their own cutoff and k-meshes, with no correction. The electrons' responses are plain r²SCAN's. The spectrum is of independent electrons on a finer mesh, with the empty bands raised by HSE06's shift. Tauc's line is fitted where α is 30,000 to 200,000 per cm, and no gap is given where it ends well below the cells' lowest transitions. The index is at 633 nm, from ε∞ in a finite field, with that spectrum's dispersion.", "check_against_measurements": {"summary": "Against measurements on dense films and bulk glasses of oxides and oxynitrides, this method's mean error, and its root-mean-square error in a change, were: density 1% low and 5% (45 cases); Young's modulus 18% low and 21% (29 cases); index 1% high and 3% (34 cases); dielectric constant κ 3% low and 37% (76 cases); Tauc gap 13% low and 23% (31 cases, and 1 with no value). Over amorphous materials of all sorts, they were 1% high and 2% for 50 bond lengths, and 1% high and 13% for 53 coordination numbers. No formation energy or thermal conductivity was compared.", "properties": {"density": {"bar": "met", "least_change_taken_as_resolved": "12%"}, "Young's modulus": {"bar": "missed, with an error in a change of 21% (23% among films), against a bar of 11% and 64% for predicting no change", "least_change_taken_as_resolved": "26%"}, "refractive index": {"bar": "missed, with an error in a change of 4.1% among films, against a bar of 3.5% and 19% for predicting no change", "least_change_taken_as_resolved": "7%"}, "dielectric constant κ": {"bar": "missed, with an error in a change of 37% (45% among films), against a bar of 15% and 90% for predicting no change", "least_change_taken_as_resolved": "57%"}, "Tauc gap": {"bar": "missed, with an error in a change of 23%, against a bar of 9% and 39% for predicting no change", "least_change_taken_as_resolved": "26%"}, "mean bond length": {"bar": "missed, with an error in a change of 2.7% among films, against a bar of 2% and 22% for predicting no change", "least_change_taken_as_resolved": "4%"}, "mean coordination number": {"bar": "missed, with an error in a change of 13% (15% among films), against a bar of 10% and 69% for predicting no change", "least_change_taken_as_resolved": "17%"}}}, "known_limit": "In the comparison with measurements, five of nine films with much La or Zr had a calculated κ of 1.6 to 1.8 times the measured one, though two of LaLuO₃ had a third too little. So a rise in κ that comes from adding either may not be real.", "atoms_in_the_cell": {"La": 16, "O": 66, "Si": 15, "Zr": 6}, "density_g_per_cm3": 4.82, "youngs_modulus_gpa": 94.332, "mean_coordination": 5.784, "mean_bond_length_angstrom": 2.198, "formation_energy_ev_per_atom": -3.47, "static_dielectric_constant": 16.234, "refractive_index": 1.876, "tauc_gap_ev": 5.927, "bulk_modulus_gpa": 77.782, "shear_modulus_gpa": 36.341, "electronic_dielectric_constant": 3.439, "hse06_gap_between_levels_at_gamma_ev": 5.705, "failures": [], "structure_from_the_learned_potential": {"cubic_cell_side_angstrom": 11.364, "positions_angstrom": {"La": [[3.567, 9.588, 0.221], [11.271, 1.609, 6.495], [7.398, 7.279, 9.035], [1.069, 10.105, 3.283], [3.394, 6.568, 9.294], [6.381, 4.104, 11.256], [9.011, 4.697, 5.658], [6.555, 9.64, 3.169], [1.734, 3.469, 4.138], [10.467, 3.472, 1.864], [4.031, 1.967, 9.643], [5.843, 1.948, 5.628], [10.597, 8.925, 11.035], [4.782, 9.92, 7.805], [4.724, 1.367, 2.139], [3.629, 7.231, 4.967]], "O": [[5.945, 3.263, 9.033], [2.529, 4.238, 8.564], [10.851, 11.05, 9.766], [0.004, 7.502, 7.014], [3.292, 4.082, 2.025], [8.612, 5.243, 0.839], [6.904, 3.988, 6.639], [10.281, 7.201, 1.548], [6.194, 6.532, 11.058], [3.877, 0.484, 6.64], [3.332, 1.762, 0.394], [1.829, 7.756, 3.404], [7.993, 0.016, 9.326], [6.953, 0.621, 3.696], [4.386, 11.335, 4.167], [5.918, 8.172, 5.041], [10.602, 5.101, 7.938], [8.147, 2.613, 4.72], [7.605, 7.414, 1.867], [11.041, 10.93, 1.462], [8.754, 3.109, 10.816], [7.972, 6.776, 6.419], [9.311, 1.352, 2.601], [0.981, 6.35, 9.235], [10.89, 3.279, 4.951], [5.042, 11.148, 9.768], [9.115, 1.579, 7.788], [4.288, 3.063, 4.086], [8.753, 0.266, 0.258], [2.593, 9.782, 5.387], [4.345, 8.535, 9.687], [5.188, 8.261, 1.513], [2.438, 6.085, 0.513], [1.184, 8.593, 0.743], [9.224, 10.424, 7.192], [11.059, 9.707, 5.409], [1.826, 0.762, 4.709], [10.71, 4.881, 10.876], [0.625, 5.026, 2.6], [1.124, 11.108, 7.582], [4.635, 5.727, 3.63], [2.062, 0.166, 10.135], [9.368, 0.232, 4.912], [4.092, 4.387, 10.829], [1.924, 2.834, 6.495], [2.98, 8.058, 7.255], [6.776, 8.836, 7.389], [0.957, 2.162, 2.38], [8.178, 5.22, 9.573], [2.468, 11.053, 1.757], [7.169, 8.948, 11.09], [8.314, 9.111, 5.135], [4.442, 3.552, 7.045], [5.873, 3.703, 2.164], [6.79, 0.273, 6.958], [11.287, 2.424, 8.854], [1.142, 9.193, 9.139], [8.728, 10.121, 2.406], [9.051, 5.59, 3.374], [2.71, 5.282, 5.987], [5.587, 10.769, 1.275], [10.953, 1.891, 0.105], [9.898, 7.48, 9.245], [6.058, 1.715, 0.007], [1.631, 3.629, 11.212], [5.471, 5.8, 8.186]], "Si": [[6.471, 7.771, 0.667], [9.474, 11.326, 1.678], [4.648, 4.275, 3.025], [5.803, 4.273, 7.772], [8.417, 1.231, 3.986], [2.864, 4.029, 6.978], [0.982, 10.822, 9.176], [3.162, 11.361, 5.251], [9.514, 10.11, 5.626], [8.186, 0.235, 7.734], [2.855, 4.498, 0.494], [8.905, 6.414, 2.017], [9.141, 4.697, 10.702], [7.24, 8.127, 5.993], [10.994, 6.65, 8.343]], "Zr": [[1.251, 9.041, 6.975], [1.041, 6.822, 1.851], [1.411, 1.195, 0.73], [0.615, 4.19, 9.408], [9.693, 1.438, 9.951], [6.677, 11.23, 10.986]]}}, "structure_relaxed_by_dft": {"cubic_cell_side_angstrom": 11.352, "positions_angstrom": {"La": [[3.567, 9.599, 0.205], [11.249, 1.603, 6.48], [7.36, 7.25, 9.035], [1.08, 10.103, 3.285], [3.375, 6.555, 9.293], [6.388, 4.085, 11.25], [8.986, 4.691, 5.639], [6.558, 9.626, 3.16], [1.734, 3.488, 4.137], [10.446, 3.472, 1.882], [4.034, 1.97, 9.622], [5.822, 1.932, 5.605], [10.581, 8.915, 11.016], [4.77, 9.9, 7.78], [4.715, 1.356, 2.135], [3.621, 7.216, 4.965]], "O": [[5.96, 3.234, 9.026], [2.525, 4.227, 8.563], [10.819, 11.036, 9.748], [11.326, 7.501, 7.008], [3.302, 4.082, 2.019], [8.609, 5.251, 0.848], [6.888, 3.98, 6.619], [10.276, 7.211, 1.549], [6.184, 6.503, 11.064], [3.863, 0.499, 6.671], [3.333, 1.769, 0.385], [1.843, 7.771, 3.391], [7.979, 0.024, 9.305], [6.937, 0.616, 3.687], [4.384, 0.018, 4.193], [5.882, 8.22, 5.071], [10.567, 5.085, 7.927], [8.136, 2.612, 4.712], [7.594, 7.412, 1.886], [11.043, 10.939, 1.463], [8.759, 3.106, 10.841], [7.935, 6.766, 6.409], [9.28, 1.363, 2.576], [0.963, 6.329, 9.221], [10.879, 3.281, 4.923], [5.037, 11.134, 9.743], [9.1, 1.59, 7.765], [4.28, 3.061, 4.086], [8.754, 0.251, 0.241], [2.612, 9.775, 5.394], [4.364, 8.511, 9.669], [5.177, 8.255, 1.511], [2.446, 6.078, 0.491], [1.194, 8.599, 0.732], [9.232, 10.423, 7.174], [11.058, 9.693, 5.386], [1.801, 0.758, 4.728], [10.707, 4.89, 10.874], [0.649, 5.027, 2.583], [1.12, 11.098, 7.569], [4.646, 5.724, 3.638], [2.043, 0.158, 10.137], [9.368, 0.231, 4.885], [4.098, 4.369, 10.801], [1.911, 2.826, 6.487], [2.969, 8.032, 7.25], [6.792, 8.849, 7.407], [0.97, 2.175, 2.381], [8.164, 5.201, 9.571], [2.494, 11.058, 1.768], [7.173, 8.923, 11.076], [8.306, 9.1, 5.123], [4.433, 3.51, 7.056], [5.891, 3.698, 2.171], [6.785, 0.268, 6.922], [11.275, 2.408, 8.84], [1.128, 9.174, 9.126], [8.727, 10.111, 2.406], [9.062, 5.589, 3.377], [2.723, 5.266, 5.985], [5.582, 10.753, 1.27], [10.947, 1.896, 0.106], [9.866, 7.462, 9.25], [6.064, 1.708, 0.006], [1.632, 3.618, 11.2], [5.448, 5.771, 8.185]], "Si": [[6.462, 7.754, 0.673], [9.47, 11.316, 1.668], [4.657, 4.271, 3.024], [5.8, 4.246, 7.768], [8.405, 1.23, 3.974], [2.862, 4.01, 6.978], [0.965, 10.808, 9.164], [3.151, 0.011, 5.273], [9.512, 10.1, 5.607], [8.177, 0.24, 7.712], [2.863, 4.486, 0.486], [8.902, 6.419, 2.022], [9.138, 4.697, 10.703], [7.228, 8.139, 6.0], [10.96, 6.635, 8.333]], "Zr": [[1.24, 9.025, 6.965], [1.053, 6.827, 1.835], [1.41, 1.203, 0.731], [0.61, 4.172, 9.405], [9.676, 1.446, 9.936], [6.676, 11.217, 10.966]]}}, "run_times": ["melt and quench on the learned potential PET-MAD-S 1.6 (with VASP's single points, to correct its pressure), 6 runs (98 to 103 atoms): 3,377 to 4,808 s each on 4 vCPUs (Intel Xeon).", "r²SCAN+rVV10 relaxation in VASP, 6 runs (98 to 103 atoms): 415 to 1,417 s each on 16 vCPUs (AMD EPYC, Intel Xeon).", "r²SCAN response to a field in VASP, 4 runs (98 to 103 atoms): 1,550 to 2,988 s each on 16 vCPUs (AMD EPYC, Intel Xeon).", "r²SCAN+rVV10 force constants in VASP, 4 runs (98 to 103 atoms): 633 to 1,031 s each on 16 vCPUs (AMD EPYC, Intel Xeon).", "r²SCAN+rVV10 elastic constants in VASP, 6 runs (98 to 103 atoms): 1,494 to 2,608 s each on 16 vCPUs (AMD EPYC).", "HSE06 levels in VASP, 4 runs (98 to 103 atoms): 224 to 365 s each on 16 vCPUs (AMD EPYC, Intel Xeon).", "r²SCAN optical spectrum in VASP, 4 runs (98 to 103 atoms): 740 to 1,190 s each on 16 vCPUs (AMD EPYC, Intel Xeon)."]}